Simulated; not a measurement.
{"formula": "VMoNi14", "space_group": "P4/mmm", "property": "magnetocrystalline anisotropy and orbital moments", "method": {"name": "r²SCAN with spin–orbit coupling, in the projected form, by second variation, summed by tetrahedra, without the spins' canting", "program": "dft", "known_error": "On 20 ferromagnetic metals in our tests, given their measured structures and orders, it had the measured easy direction for 16 and the anisotropy constant within a factor of two for 10, but another order can reverse its sign. r²SCAN has no unique form for spins that can tilt. On 60 random magnets with small cells, in the DFT code but with smearing, older PAW data and coarser k-meshes, the spin–orbit part in its multicollinear form, which we trust less, differed from the projected form's by a median of 21%, and had the other sign for 6."}, "notes": ["The anisotropy is for 0 K, and includes the dipolar energy. We haven't tested the orbital moments against measurements.", "The remaining notes are on the crystal's structure and ground state.", "r²SCAN can give a metal moments that are too large, or that the real one lacks, and can choose the wrong order."], "caution": "The crystal's structure or ground state is in some doubt; see the notes after the results.", "values": {"anisotropy_constant_MJ_per_m3": -0.12, "anisotropy_energy_meV_per_magnetic_atom": -0.032, "easy_plane_at_right_angles_to": "c", "direction_is_clear_of_the_k_point_error": true, "orbital_moments_μB": {"spins along c": {"Ni1": 0.083, "Ni2": 0.083, "Ni3": 0.036, "Ni5": 0.026}, "spins along a": {"Ni1": 0.071, "Ni2": 0.085, "Ni3": 0.042, "Ni5": 0.021}}}, "structure": {"cell": {"a": 4.988, "c": 6.993}, "sites": [["V", "1a", 0, 0, 0], ["Mo", "1c", 0.5, 0.5, 0], ["Ni", "1b", 0, 0, 0.5], ["Ni", "1d", 0.5, 0.5, 0.5], ["Ni", "2e", 0, 0.5, 0.5], ["Ni", "2f", 0, 0.5, 0], ["Ni", "8r", 0.2478, 0.2478, 0.2518]], "relaxed_in": "r²SCAN", "starting_structure": "a calculated one from the Alexandria database"}, "ground_state": {"method": "r²SCAN", "program": "dft", "energy_above_hull_meV_per_atom": 33, "magnetic_order": "antiferromagnetic", "kind_of_order_is_decided_in_this_method": false}, "notes_on_the_results": {"notes": ["In the calculated order, spins are parallel out to 5.58 Å, and opposed in all of the Ni1–Ni1 pairs at 6.99 Å and in all of the Ni2–Ni2 pairs at 6.99 Å. That leaves out the Ni atoms with smaller moments. An element's sites are numbered as they come in the structure. The real crystal's pattern can be another.", "Spin–orbit coupling is added to the collinear state by second variation. In r²SCAN the spin moments within atomic spheres are Ni1 ±0.74, Ni2 ±0.81, Ni3 ±0.68, Ni5 ±0.37 μB. The magnetic atoms are taken to be those of Ni1, Ni2 and Ni3.", "The spins lie in the plane at right angles to c. Along c they cost 0.0320 meV per magnetic atom more, so K = −0.118 MJ/m³, to within about 0.007 from the k-points and how they are summed.", "In meV per magnetic atom, the energy along a less that along c is made of −0.0165 from spin–orbit coupling in second variation with smearing, +0.0039 from removing the smearing and −0.0194 from the dipolar fields between the atoms (without a sample's shape). Half the change in each element's spin–orbit energy is V +0.0097, Mo +0.0104, Ni −0.0326. That splits what two elements cause together equally between them, and would add up to the first part if second order were exact.", "Orbital moments are means over a site's atoms, projected on orthogonalised (Löwdin) atomic orbitals, in second variation, and positive where parallel to the atom's spin.", "The dipolar part is summed over the spin density of the run without spin–orbit coupling. It leaves out each atom's field on itself, taking an atom to be all the points that lie nearest to it.", "In its projected form, r²SCAN sees the spin density only along the direction that is being tested, so a tilt of the spins away from that direction has no exchange field. Symmetry lets the spins cant when they lie along some of these directions. The projected form leaves out the energy of that canting, which can exceed the whole anisotropy, and reverse its sign.", "By the DFT code's own check, the state without spin–orbit coupling may be unstable. No lower one was sought, and it could have another anisotropy.", "The finest k-mesh has 1,024 points. The directions' energies are summed on it by tetrahedra, which have no smearing but converge more slowly with the k-mesh. The density, the spin and orbital moments and the elements' shares have a Gaussian smearing of 0.1 eV. The PAW data and the cutoff, of 528 eV, are the defaults of the DFT code.", "The remaining notes are on the crystal's structure and ground state.", "The magnetic order is undecided, since the lowest states are too close to rank with confidence."]}, "run_times": {"this_property": ["r²SCAN single point (32 atoms, 128 k-points, spin-polarised): 32 s on 16 vCPUs (Intel Xeon).", "NumPy and SciPy, dipolar sum over the spin density: 8 s on 16 vCPUs (Intel Xeon).", "r²SCAN single point with force-theorem magnetic anisotropy, continued from the converged state, 2 runs (32 atoms, 128 k-points, spin-polarised): 2.8 min and 6.6 min (1,024-point k-mesh for the non-self-consistent bands) on 16 vCPUs (Intel Xeon).", "Together these used 2.7 vCPU-hours."]}}